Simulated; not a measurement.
{"what": "the O 1s XPS line at a defect", "defect": "interstitial H", "place": "3.0 Å into the amorphous InGa₃Zn₂O₈ from interface 2, amorphous InGa₃Zn₂O₈ over amorphous Al₂O₃", "stack": "amorphous Al₂O₃ on amorphous InGa₃Zn₂O₈", "model": "The clean cell has 270 atoms and is 11.0 × 11.0 Å in the plane. It repeats 14 Å of amorphous InGa₃Zn₂O₈ and 11 Å of amorphous Al₂O₃, with no vacuum. The periodic stack has 14 Å of amorphous InGa₃Zn₂O₈ and 11 Å of amorphous Al₂O₃, with two abrupt interfaces and no hydrogen. Both glasses were melted and quenched together, with walls to keep their cations from mixing, on the learned potential NEP89, and then annealed on the learned potential PET-MAD, while a restraint kept the layers from polarising along the normal. This one was chosen from 8 that r²SCAN relaxed, by their energies, gaps, built-in fields and odd coordinations. It was quenched as InGaZnO₄, and Ga then replaced half of the In, evenly in depth and on the sites with fewer neighbours. r²SCAN aged it by keeping whichever of 1022 local disturbances lowered it, and relaxed its atoms and its period at a fixed area. The glass rearranged on that replacement, with atoms moving by up to 2.2 Å, so a site may have other neighbours than in the InGaZnO₄ stack. It is one model of many possible local structures.", "method": "XPS binding energies by ΔSCF in VASP 6.6.1, with plane waves to 420 eV and PAW potentials, in the screened hybrid HSE06, the meta-GGA r²SCAN and the GGA PBEsol, each self-consistent. A binding energy is the total energy with one core electron taken from one atom, less the ground state's, with the atoms held. The valence electrons relax about the hole. The hole is spherical and has no spin, and the other core electrons are frozen, so there are no multiplets, spin–orbit splittings, satellites or widths. The structures were relaxed beforehand in our DFT code's HSE06. The runs have the one k-point (¼, ¼, ¼). The electron leaves the cell, and the hole's periodic images are removed by this study's own solution of Komsa and Pasquarello's model, with the layers' calculated optical permittivities. That leaves a lone hole at its nearest interface, with the thick layer on each side going on for ever, and with any layer of under 8.5 Å between them as it is. No layer has free carriers. The defect has the lowest form that a search found near its site, from starts that were built by rule or proposed by learned potentials. It's named as it was built, and its bonds show what it became. Only a few of the added and near atoms have a hole. Most near ones were picked for a bond to an added atom or for the largest change of their potential in our DFT code, so they aren't typical. Each charge has the spin that a search for lower electronic states found in our DFT code, and keeps it with the hole. Of the charges that stayed at the defect, those given are up to three that HSE06 has lowest as the Fermi level crosses the upper half of the gap of amorphous InGa₃Zn₂O₈, with the one at its top, and the neutral one of a bare O vacancy. None under −4 was tried, and those over +4 only for some impurities and added protons. The defect's own images are removed by that model too, with static permittivities, and its cell is lined up with the clean stack at the far atoms. The PAW files are Al_GW, Ga_d, H, In_d, O and Zn. VASP's warning from BRMIX comes once, as a charged cell's run starts from neutral atoms' densities, and is harmless there. Where mixing didn't settle, a run went on by direct minimisation, and any error from FEXCP is that first try's.", "known_errors": "Against measurements, this study's HSE06 values (r²SCAN's at metals) were off on average by 0.32 eV (28.4%) in 55 shifts of atoms at interfaces or defects (with the right sign in 50 of the 51 of 0.3 eV or more), 0.33 eV (12.1%) in 16 shifts between layers (with the right sign in 16 of the 16 of 0.3 eV or more) and 0.42 eV (42% of a typical shift of 1 eV) in 38 lines counted from another element's or from a metal's Fermi level. Our marks are 25% with nine right signs in ten for each of the first two groups, and 0.5 eV for the third. By those, the first misses. Without GeO₂'s values, whose miss led us to change Ge's PAW file, the first group was 0.29 eV (26.6%) off, and the first misses. 49 more measured values have no calculated one. A measured peak's assignment to a bonding is itself often inferred, and some were measured on another shell, as Ga's and Ge's 3d. Of the shifts in the first two groups, O's 12 were 0.50 eV (32.1%) off. As a test of the frozen core, HSE06's shifts between gas molecules were set against all-electron ΔSCF in PySCF: O 1s was, on average over 15 shifts, 0.02 eV (1%) off. In r²SCAN, a cell of twice the area moved six shifts in three clean stacks by up to 0.04 eV (4% of a shift of 1 eV), and a 4 × 4 mesh of k-points by up to 0.01. A shift between two layers includes this model's interface dipole. Its error can only be judged from the band offsets, which have the functional's own error too. Over this study's defects the size checks average 0.02, 0.03 and 0.07 eV at charges 0, ±1 and ±2 (about 9, 3 and 6% of the initial-state changes), though far-reaching forms have none. At ±3 and ±4, where few have one, the correction for the defect's images averages 0.4 eV (25%). No higher charge has one, so those are the least sure. ", "conventions": "A shift is positive where the binding energy is higher, and counts from a layer's mean line in the clean stack: O 1s from that of the amorphous InGa₃Zn₂O₈ and O 1s from that of the amorphous Al₂O₃. A mean line is that of the layer's regular inner atoms, with their mean initial state and the mean screening of up to three of them. A shift's initial-state part is that of the core's Kohn–Sham level in the ground state, and its final-state part is the rest, which comes from how the hole is screened. Where both layers have an element, each atom's shift counts from the layer in which it lies. No shift between the two layers is given, since this model's interface dipole is probably far from a real stack's. Each binding energy is calculated as a difference from the same line in a gas, and put on an absolute scale by the measured O 1s at 539.9 eV in H₂O (as given in Huang, J. Chem. Theory Comput., 20, 7990, 2024). A shift uses no measured value. The valence edge of amorphous InGa₃Zn₂O₈ is its bulk's, at the layer's middle in the clean stack, in each functional's own bands, and a crystal's includes spin–orbit coupling. Its distance from this cell's last filled level is our DFT code's, with r²SCAN's for PBEsol. A measurement from the Fermi level is higher by that level's height over the edge. An IAO charge is an atom's charge in our DFT code's intrinsic atomic orbitals, in HSE06, without the hole. Atoms keep their numbers in the clean stack. A depth counts from the plane that divides two layers, which an interface's own atoms can lie on either side of. Interface 1 is amorphous InGa₃Zn₂O₈ under amorphous Al₂O₃. Interface 2 is amorphous InGa₃Zn₂O₈ over amorphous Al₂O₃. Added atoms follow the last. A change is an atom's binding energy with the defect, less its own in the clean stack. Places in Å count from the defect's centre, with z across the layers. A size check is what a cell of twice the area, relaxed again, would add to a line's initial-state part, going by the potential at that atom in our DFT code's HSE06. The values don't include it.", "mean_lines_of_the_clean_stack": [{"line": "O 1s", "layer": "amorphous InGa₃Zn₂O₈", "inner_atoms": 45, "of_which_a_hole_counts_in_the_mean": 3, "shift_eV": "the zero", "O 1s binding energy from the valence edge of amorphous InGa₃Zn₂O₈, eV": {"HSE06": 528.02, "r²SCAN": 528.86, "PBEsol": 529.22}, "standard_deviation_of_their_initial_state_shifts_in_PBEsol_eV": 0.39, "slope_of_the_layer's_initial_state_shifts_along_z_in_PBEsol_eV_per_nm": 0.11, "part of the line that is screening by the other layers, in the continuum model, eV": 0.03}, {"line": "O 1s", "layer": "amorphous Al₂O₃", "inner_atoms": 39, "of_which_a_hole_counts_in_the_mean": 3, "shift_eV": "the zero", "standard_deviation_of_their_initial_state_shifts_in_PBEsol_eV": 0.45, "slope_of_the_layer's_initial_state_shifts_along_z_in_PBEsol_eV_per_nm": -0.11, "part of the line that is screening by the other layers, in the continuum model, eV": -0.04}], "the_same_atoms_in_the_clean_stack": [{"atom": "O135", "place": "0.7 Å into the amorphous InGa₃Zn₂O₈ from interface 2", "bonds_angstrom": {"Al181": 1.762, "Ga5": 1.969, "Ga32": 2.192}, "bond_angles_degrees": [91, 128, 131], "iao_charge": -0.84, "O 1s shift, eV": {"HSE06": -0.52, "r²SCAN": -0.47, "PBEsol": -0.48}, "parts_of_PBEsol's_shift_eV": {"initial_state": -0.75, "final_state": 0.27}}, {"atom": "O67", "place": "3.1 Å into the amorphous InGa₃Zn₂O₈ from interface 2", "bonds_angstrom": {"Ga34": 1.796, "Zn48": 1.937, "In22": 2.041}, "bond_angles_degrees": [101, 113, 146], "iao_charge": -0.94, "O 1s shift, eV": {"HSE06": -0.17, "r²SCAN": -0.16, "PBEsol": -0.16}, "parts_of_PBEsol's_shift_eV": {"initial_state": -0.31, "final_state": 0.15}}], "with_the_defect": [{"charge": "+1", "net_spin_moment_mu_B": 0, "Fermi levels at which our DFT code's HSE06 has it lowest of the charges that stayed at the defect, in eV over the valence edge of amorphous InGa₃Zn₂O₈ where that layer comes nearest, in a gap of 2.86 eV": [0.0, 2.86], "place": "1.6 Å into the amorphous InGa₃Zn₂O₈ from interface 2", "new_bonds_angstrom": {"O135–H271": 0.99}, "broken_bonds_angstrom": {"Ga6–O258": 2.69, "Ga32–O135": 2.93}, "atoms_with_a_hole": [{"atom": "O135", "which": "bonded to the added H", "place": "0.8 Å into the amorphous InGa₃Zn₂O₈ from interface 2", "bonds_angstrom": {"H271": 0.988, "Al181": 1.787, "Ga5": 2.045}, "bond_angles_degrees": [104, 111, 135], "iao_charge": -0.77, "O 1s shift, eV": {"HSE06": 1.44, "r²SCAN": 1.45, "PBEsol": 1.27}, "parts_of_PBEsol's_shift_eV": {"initial_state": 0.33, "final_state": 0.94}, "change_eV": {"HSE06": 1.95, "r²SCAN": 1.93, "PBEsol": 1.75}, "parts_of_PBEsol's_change_eV": {"initial_state": 1.08, "final_state": 0.67}, "size_check_eV": 0.02}, {"atom": "O67", "which": "1.6 Å from the defect's centre", "place": "3.0 Å into the amorphous InGa₃Zn₂O₈ from interface 2", "bonds_angstrom": {"Ga34": 1.821, "Zn48": 1.975, "In22": 2.078}, "bond_angles_degrees": [105, 109, 142], "iao_charge": -0.92, "O 1s shift, eV": {"HSE06": 0.39, "r²SCAN": 0.39, "PBEsol": 0.38}, "parts_of_PBEsol's_shift_eV": {"initial_state": 0.26, "final_state": 0.12}, "change_eV": {"HSE06": 0.56, "r²SCAN": 0.55, "PBEsol": 0.54}, "parts_of_PBEsol's_change_eV": {"initial_state": 0.56, "final_state": -0.02}, "size_check_eV": 0.06}], "near_atoms_angstrom": {"H271": [0.0, 0.0, 0.0], "O135": [-0.46, -0.34, -0.8], "O67": [0.57, 0.43, 1.45], "Al181": [0.15, 0.67, -2.14], "Ga34": [-1.04, -0.23, 1.99], "Zn48": [1.72, -1.17, 1.24], "O121": [-0.67, -1.97, 1.27], "Ga5": [-0.97, -2.31, -0.58], "O114": [1.3, 1.85, -1.47], "O256": [-2.67, 0.25, 1.2], "O93": [2.34, -2.09, -0.4], "In22": [0.67, 2.46, 1.89], "O194": [1.2, -0.43, -3.04], "O76": [3.21, 0.26, 0.73], "Ga32": [-3.37, -0.19, -0.49], "Ga28": [2.97, 1.55, -0.69], "O208": [-1.14, 1.7, -2.75]}, "PBEsol's initial-state changes of the near atoms' lines, with no hole, eV": {"O135 1s": 1.08, "O67 1s": 0.56, "Al181 2p": 0.27, "Ga34 2p": 0.4, "Zn48 2p": 0.29, "O121 1s": 0.16, "Ga5 2p": 0.44, "O114 1s": 0.15, "O256 1s": 0.34, "O93 1s": 0.18, "In22 3d": 0.34, "O194 1s": 0.01, "O76 1s": 0.12, "Ga32 2p": 0.4, "Ga28 2p": 0.14, "O208 1s": 0.19}}], "agreement_of_the_functionals_on_the_changes": {"margin": 0.1, "all methods": {"on_each_atom's_sign": {"agree": 2, "disagree": 0}, "on_each_pair's_order": {"agree": 1, "disagree": 0}}, "r²SCAN against HSE06": {"on_each_atom's_sign": {"agree": 2, "disagree": 0}, "on_each_pair's_order": {"agree": 1, "disagree": 0}, "mean_difference": -0.015, "mean_absolute_difference_as_percent_of_the_mean_size": 1.2, "mean_absolute_difference_in_changes_between_atoms_as_percent_of_their_mean_size": 0.7}, "PBEsol against HSE06": {"on_each_atom's_sign": {"agree": 2, "disagree": 0}, "on_each_pair's_order": {"agree": 1, "disagree": 0}, "mean_difference": -0.11, "mean_absolute_difference_as_percent_of_the_mean_size": 8.8, "mean_absolute_difference_in_changes_between_atoms_as_percent_of_their_mean_size": 12.9}}, "median minutes for one hole on 32 CPUs, with each functional starting from the last one's orbitals": {"PBEsol": 8.7, "r²SCAN": 5.9, "HSE06": 62.7}, "run_times": ["single points of the ground state in VASP, in PBEsol, then r²SCAN, then HSE06, 2 runs (270 to 271 atoms): 6,343 to 8,673 s each on 32 vCPUs (AMD EPYC, Intel Xeon).", "single points with a core hole in VASP, in PBEsol, then r²SCAN, then HSE06, 10 runs (270 to 271 atoms): 3,864 to 5,814 s each on 32 vCPUs (AMD EPYC, Intel Xeon)."]}